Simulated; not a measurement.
{"formula": "ScHfZr6", "space_group": "Amm2", "property": "relaxed structure and formation energy", "method": {"name": "r²SCAN", "program": "dft", "known_error": "On alloys and other crystals with few anions or none in our tests, it missed measured formation enthalpies by 0.05 eV per atom and volumes by 1.5% on average. Its competing phases and elements may have used any of our builds. Put on one zero, their energies agreed within 0.13 meV per atom in nine of ten, but about one magnetic run in fifty ended in another state."}, "notes": ["A learned potential took the relaxation's first steps, and DFT finished it. No distortion of lower symmetry was looked for, except any that an order of spins or orbitals brings, so the crystal may be unstable against one.", "In our tests the cohesive energies of 22 transition metals missed by 0.4 eV per atom on average, and a compound carries its elements' errors in proportion.", "The states at the Fermi level are averaged over about 0.1 eV.", "A label such as Zr1 counts that element's sites, in the structure's order.", "The formation energy is relative to hcp Sc (ferromagnetic in r²SCAN, unlike the real metal; the moments lower that metal by about 40 meV per Sc atom), hcp Hf and ω-Zr (lower in r²SCAN than its usual form)."], "caution": "Some of these results are doubtful; see the notes after them.", "values": {"formation_energy_eV_per_atom": -0.001, "energy_above_hull_meV_per_atom": 28, "cohesive_energy_eV_per_atom": 5.57, "band_gap_eV": 0.0, "states_at_fermi_level_per_eV_per_atom": 0.65, "unenhanced_sommerfeld_coefficient_mJ_per_K2_per_mol_of_atoms": 1.53, "density_g_per_cm3": 6.84, "volume_Å3_per_atom": 23.39, "magnetic_order": "none", "formation_energy_with_spin_orbit_eV_per_atom": -0.002, "band_gap_with_spin_orbit_eV": 0.0, "states_at_fermi_level_with_spin_orbit_per_eV_per_atom": 0.65, "dimensions_of_bonding": 3, "is_polar": true, "nearest_neighbours_Å": {"Hf–Zr": 3.16, "Zr–Zr": 3.17, "Sc–Zr": 3.18}, "neighbours": {"Sc": "10 Zr (6 at 3.18 and 4 at 3.25 Å) and 2 Hf at 3.25 Å [anticuboctahedron]", "Hf": "10 Zr (6 at 3.16, 2 at 3.23 and 2 at 3.26 Å) and 2 Sc at 3.25 Å [anticuboctahedron]", "Zr1": "10 Zr at 3.17 to 3.27 Å and 2 Sc at 3.18 Å [anticuboctahedron]", "Zr2": "2 Hf at 3.16 Å and 10 Zr at 3.17 to 3.27 Å [anticuboctahedron]", "Zr3": "8 Zr at 3.17 to 3.26 Å, 2 Hf at 3.23 and 3.26 Å and 2 Sc at 3.25 Å [anticuboctahedron]", "Zr4": "2 Hf at 3.16 Å, 8 Zr at 3.18 to 3.29 Å and 2 Sc at 3.18 Å [anticuboctahedron]"}, "lowest_mixture_of_other_formulas": [{"formula": "ScHfZr4", "space_group": "Immm", "share_of_atoms": 0.5, "formation_energy_eV_per_atom": -0.035, "structure_is_from": "OQMD"}, {"formula": "ScZr8", "space_group": "P6/mmm", "share_of_atoms": 0.375, "formation_energy_eV_per_atom": -0.02, "structure_is_by_analogy": true}, {"formula": "HfZr2", "space_group": "P6/mmm", "share_of_atoms": 0.125, "formation_energy_eV_per_atom": -0.03, "structure_is_from": "OQMD"}], "energy_above_that_mixture_meV_per_atom": 28}, "structure": {"cell": {"a": 5.121, "b": 6.499, "c": 11.242}, "sites": [["Sc", "2a", 0, 0, 0], ["Hf", "2a", 0, 0, 0.5005], ["Zr", "2b", 0.5, 0, 0.1681], ["Zr", "2b", 0.5, 0, 0.6658], ["Zr", "4d", 0, 0.249, 0.7496], ["Zr", "4e", 0.5, 0.2469, 0.417]], "relaxed_in": "r²SCAN", "before_relaxation": {"source": "a calculated one from the Alexandria database", "space_group": "Amm2", "cell": {"a": 5.135, "b": 6.48, "c": 11.2}, "sites": [["Sc", "2a", 0, 0, 0], ["Hf", "2a", 0, 0, 0.5003], ["Zr", "2b", 0.5, 0, 0.1684], ["Zr", "2b", 0.5, 0, 0.6663], ["Zr", "4d", 0, 0.2489, 0.7498], ["Zr", "4e", 0.5, 0.2472, 0.4174]]}}, "notes_on_the_results": {"notes": ["The values with spin–orbit coupling rest on a further run, with no atom moved. All the others leave it out. The coupling's change in the states at the Fermi level is only rough, above all near a band's edge, since its tetrahedra aren't corrected for the bands' curvature.", "The hull is built from a list of measured and predicted phases of these elements, in the same method. Most of those were relaxed by a learned potential and then loosely by DFT, which in a few left the potential's cell as it was. Where a further search of such a phase's structure and magnetic order ended lower and lowers the hull, that result counts.", "Another structure of this formula, one from Alexandria in space group P-6m2, lies 7 meV per atom below the crystal. That structure has a formation energy of −0.008 eV per atom and 23.3 Å³ per atom, and is listed with 8 atoms in its primitive cell. On its own mesh of k-points, that structure's gap is zero in r²SCAN.", "No lower state came from starting with parallel or opposed spins."]}, "run_times": {"relaxation_and_ground_state": ["The learned potential PET-MAD, first guess at the structure, which DFT may not use (8 atoms): 10 s on 4 vCPUs (AMD EPYC).", "r²SCAN single point, 20 runs (8 atoms): from 17 s (160 k-points, light settings) to 66 s (160 k-points, spin-polarised, light settings) on 4 vCPUs (Intel Xeon), summing to 14 min.", "r²SCAN single point (16 atoms, 96 k-points, spin-polarised, light settings): 33 s on 16 vCPUs (Intel Xeon).", "r²SCAN relaxation, 2 runs (8 atoms, 4 steps): 7 s (192 k-points) and 25 s (504 k-points) on 16 vCPUs.", "r²SCAN single point with band energies (8 atoms, 252 k-points, bands at 202 k-points): 29 s on 16 vCPUs (Intel Xeon).", "r²SCAN single point with density of states (8 atoms, 90 k-points, 720-point k-mesh for the density of states): 57 s on 4 vCPUs (Intel Xeon).", "r²SCAN+SOC single point with density of states (8 atoms, 90 k-points, 720-point k-mesh for the density of states): 83 s on 16 vCPUs (Intel Xeon).", "Together these used 1.8 vCPU-hours."]}}